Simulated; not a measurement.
{"formula": "KIF", "space_group": "I4/mmm", "property": "refractive index and optical absorption", "method": {"name": "r²SCAN with spin–orbit coupling, by independent particles, with the shift that would give HSE06's gap without the coupling, and without excitons, local fields or phonons", "program": "dft", "known_error": "In our tests it missed 15 measured gaps of compounds of Tl, Pb or Bi by 0.4 eV on average, mostly too low, and eight refractive indices were 4% too high."}, "notes": ["Each transition is smeared by 0.1 eV, which limits how well an onset is placed.", "Local fields, which are strong in a molecule or a molecular ion, would lower the index most along its bonds, and can halve the birefringence.", "The onsets share the error of HSE06's gap. In our tests on 150 semiconductors to which it gave 1 to 4 eV, HSE06 missed the measured gap by 0.3 eV on average, and was up to about 1 eV too narrow in ionic ones.", "The remaining notes are on the crystal's structure and ground state.", "The gap of a halide in r²SCAN+rVV10 is typically 25 to 35% too narrow, by our tests."], "caution": "Some of these results are doubtful; see the notes after them.", "structure": {"cell": {"a": 3.971, "c": 20.497}, "sites": [["K", "4e", 0, 0, 0.1815], ["I", "4e", 0, 0, 0.4333], ["F", "4e", 0, 0, 0.306]], "relaxed_in": "r²SCAN+rVV10", "starting_structure": "a calculated one from the Alexandria database"}, "values": {"refractive_index_at_long_wavelengths": 1.88, "electronic_permittivity": 3.52, "refractive_index_at_589_nm": 1.97, "refractive_index_at_589_nm_by_polarisation": {"across c": 1.68, "along c": 2.45}, "birefringence_at_long_wavelengths": 0.626, "birefringence_at_589_nm": 0.775, "abbe_number": null, "onset_of_direct_absorption_at_1_per_μm_eV": 2.48, "onset_above_band_gap_eV": 0.54, "onset_of_direct_absorption_at_10_per_μm_eV": 4.35, "direct_absorption_at_589_nm_per_μm": 0.17, "efficiency_of_an_ideal_solar_cell_0.5_μm_thick_by_direct_absorption_percent": 10.5}, "ground_state": {"method": "r²SCAN+rVV10", "program": "dft", "energy_above_hull_meV_per_atom": 65, "magnetic_order": "none"}, "notes_on_the_results": {"notes": ["Every transition is moved up by 0.72 eV, which without the coupling would make the least direct gap 2.27 eV, as in HSE06. The coupling narrows r²SCAN's least direct gap by 0.32 eV, to 1.23 eV, which the shift makes 1.95 eV. It narrows r²SCAN's band gap by 0.04 eV, and the same change turns the 1.98 eV in HSE06 into 1.94 eV.", "Direct absorption that is under 1 per μm, but can still matter in a thick piece, begins at the least direct gap of 1.95 eV.", "Some polarisation reaches 1 per μm at 2.44 eV, and at 5.25 eV all of them do, a spread of 2.81 eV. By axis, it is first reached at 5.25 eV across c and 2.44 eV along c.", "Up to 9 eV, the mean ε₂, smoothed by 0.1 eV, has peaks of 9.0 at 4.8 eV and 6.5 at 8.6 eV.", "Light of 589 nm lies above the direct gap, so the index there is the real part of a complex one, which we haven't tested and which can change fast with the wavelength. The mean index rises by 0.0721 from 656 to 486 nm, for an Abbe number of 13.5, which doesn't count, since the crystal absorbs at or near those wavelengths.", "Sunlight (AM1.5G) offers 15.9 mA/cm² above the band gap of 1.94 eV, of which a film 500 nm thick on a mirror, with no reflection at its front, absorbs 7.1. With only the radiative loss of a perfect absorber with that gap, a film's efficiency would be 10.5%.", "Without the coupling, by the same functional and shift, absorption would reach 1 per μm at 4.18 eV, which is 2.20 eV above its band gap of 1.98 eV; the index at 589 nm would be 1.95; a film's efficiency would be 3.7%."]}, "run_times": {"this_property": ["r²SCAN single point, 2 runs (6 atoms): 6 s (64 k-points) and 11 s (256 k-points) on 4 vCPUs (Intel Xeon).", "r²SCAN single point with band energies, 3 runs (6 atoms, 64 k-points): from 7 s (bands at 10 k-points) to 11 s (bands at 57 k-points) on 4 vCPUs (Intel Xeon), summing to 27 s.", "HSE06 single point with band energies, 2 runs (6 atoms, 147 k-points): 19 s (bands at 2 k-points) and 28 s (bands at 1 k-point) on 16 vCPUs (Intel Xeon).", "r²SCAN+SOC single point with band energies (6 atoms, 64 k-points, with a search for the band edges over many further k-points): 10 s on 16 vCPUs (Intel Xeon).", "r²SCAN+SOC single point with independent-particle optics (6 atoms, 147 k-points, 18,375-point k-mesh for the optics, 126 bands): 10 min on 16 vCPUs (Intel Xeon).", "r²SCAN single point with independent-particle optics (6 atoms, 147 k-points, 18,375-point k-mesh for the optics, 63 bands): 54 s on 16 vCPUs (Intel Xeon).", "r²SCAN single point with independent-particle optics (6 atoms, 100 k-points, 50-point k-mesh for the optics, 63 bands, k·p interpolation between the k-points): 32 s on 4 vCPUs (Intel Xeon).", "Together these used 3.4 vCPU-hours."]}}